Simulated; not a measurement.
{"formula": "MgHfWO6", "space_group": "P4_2nm", "property": "refractive index and optical absorption", "method": {"name": "r²SCAN by independent particles, moved to HSE06's gap, without excitons, local fields, phonons or spin–orbit coupling", "program": "dft", "known_error": "In our tests on 54 crystals with direct gaps over 1.2 eV, it missed the refractive index measured below the gap by 3% on average, while Abbe numbers were about a quarter too high, and absorption near the edge was often only half the measured."}, "notes": ["If p, d or f levels of W form a band edge, spin–orbit coupling mixes them, which can brighten a weak or forbidden transition, though not one that parity forbids.", "The onsets share the error of HSE06's gap. In our tests on 25 oxides of early transition metals to which it gave 2 to 4 eV, HSE06 missed the measured gap, mostly an edge of absorption, by 0.4 eV on average, and was usually too wide.", "The remaining notes are on the crystal's structure and ground state.", "The gap in r²SCAN is typically 20 to 30% too narrow, by our tests."], "caution": "Some of these results are doubtful; see the notes after them.", "structure": {"cell": {"a": 4.739, "c": 9.233}, "sites": [["Mg", "2a", 0, 0, 0], ["Hf", "2a", 0, 0, 0.3316], ["W", "2a", 0, 0, 0.6671], ["O", "4c", 0.1904, 0.1904, 0.5132], ["O", "4c", 0.1922, 0.1922, 0.8213], ["O", "4c", 0.2121, 0.2121, 0.17]], "relaxed_in": "r²SCAN", "starting_structure": "a calculated one from the Alexandria database"}, "values": {"refractive_index_at_long_wavelengths": 2.16, "electronic_permittivity": 4.65, "refractive_index_at_589_nm": 2.23, "refractive_index_at_589_nm_by_polarisation": {"across c": 2.2, "along c": 2.28}, "birefringence_at_long_wavelengths": 0.077, "birefringence_at_589_nm": 0.078, "abbe_number": 23, "onset_of_direct_absorption_at_1_per_μm_eV": 4.44, "onset_above_band_gap_eV": 0.47, "onset_of_direct_absorption_at_10_per_μm_eV": 4.52, "direct_absorption_at_589_nm_per_μm": 0, "efficiency_of_an_ideal_solar_cell_0.5_μm_thick_by_direct_absorption_percent": 0.0}, "ground_state": {"method": "r²SCAN", "program": "dft", "energy_above_hull_meV_per_atom": 66, "magnetic_order": "none"}, "notes_on_the_results": {"notes": ["Every transition is moved up by 1.01 eV, which makes the least direct gap 3.97 eV, as in HSE06. That is also its band gap.", "The transition across r²SCAN's least direct gap, at Γ, is forbidden or nearly so: its Kane energy 2|p|²/m is under 0.01 eV. The first transition at that point whose mean Kane energy is 1 eV or more lies 0.89 eV higher.", "Direct absorption that is under 1 per μm, but can still matter in a thick piece, begins at the least direct gap of 3.97 eV.", "The polarisations' onsets lie close together: their spread, from where one reaches 1 per μm to where all do, is 0.03 eV.", "Up to 11 eV, the mean ε₂, smoothed by 0.1 eV, has peaks of 9.1 at 5.8 eV and 4.5 at 8.2 eV.", "Spin–orbit coupling, which is left out, narrows the least direct gap by 0.05 eV, and may move the onsets by as much."]}, "run_times": {"this_property": ["HSE06 single point with band energies (18 atoms, 75 k-points, bands at 6 k-points): 26 s on 16 vCPUs (AMD EPYC).", "r²SCAN single point with independent-particle optics (18 atoms, 72 k-points, 154 bands, k·p interpolation between the k-points): 71 s on 4 vCPUs (AMD EPYC).", "r²SCAN single point with independent-particle optics (18 atoms, 72 k-points, 1 k-point for the optics, 47 empty bands): 25 s on 4 vCPUs (AMD EPYC).", "Together these used 13 vCPU-minutes."]}}